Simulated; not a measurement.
{"formula": "CuIn2PS2", "space_group": "I-4m2", "property": "point defect", "of": {"defect": "Ni on Cu's site"}, "method": {"name": "r²SCAN supercell at one k-point, searched from several starting structures in PBEsol, corrected for its size, and set against HSE06's band edges", "program": "VASP 6.6.1, with our DFT code for the band edges and the permittivity, and pydefect 0.10.1 for the correction", "known_error": "Twenty-nine levels of Ti to Cu, nearly all in tetrahedral semiconductors, were 0.2 eV from measured ones on average, but both in gaps of over 3.5 eV were 0.8 too high; formation energies were 0.5 eV off for Schottky and Frenkel pairs, nearly all in halides, and a like calculation of neutral oxygen vacancies was 0.8 eV off."}, "notes": ["Charges from +3 to −1 were calculated, in a supercell of 54 atoms whose images lie 12.0 Å apart. There, at one mean-value k-point, away from Γ, VASP relaxed 21 defect structures with PBEsol, and then, with r²SCAN, the best at each charge that the defect held. A relaxation stops, often at its first step in the second functional, once it is predicted to gain under 4 meV more in the first or 8 meV in the second, and that gain is counted. One that runs out of steps may have up to 50 meV left. The size correction (after Kumagai and Oba) uses a static permittivity of 11.1 to 11.8 by axis, from our DFT code's perturbation theory with r²SCAN. That functional gives this crystal a direct gap of only 0.22 eV, so the permittivity is a rough one, from a coarse k-mesh that avoids the points of high symmetry.", "Where Ni has a partly filled d or f shell, its levels are less sure, since r²SCAN misplaces such a shell.", "Only the nearest neighbours are listed, so longer bonds may be left out.", "The remaining notes are on the crystal's structure and ground state.", "r²SCAN puts Cu's and Ag's filled d levels too high, so such a compound's gap is typically 0.6 to 1.1 eV too narrow, and can close."], "caution": "Some of these results are doubtful; see the notes after them.", "structure": {"cell": {"a": 4.039, "c": 16.707}, "sites": [["Cu", "2a", 0, 0, 0], ["In", "4e", 0, 0, 0.3409], ["P", "2c", 0, 0.5, 0.25], ["S", "4f", 0, 0.5, 0.5699]], "relaxed_in": "r²SCAN", "starting_structure": "a calculated one, made by putting other elements into a structure from the Materials Project or the Crystallography Open Database and relaxing it with the learned potential PET-OMat"}, "values": {"host_band_gap_eV": 0.98, "stable_charges": [1, 0], "transition_levels": [{"charges": "+1/0", "above_valence_band_eV": 0.84, "below_conduction_band_eV": 0.14}], "formation_energy_with_fermi_level_at_valence_band_top_eV": {"+1": 0.14, "0": 0.98, "-1": 2.66}, "formation_energy_with_fermi_level_in_mid_gap_eV": 0.63, "growth_for_these_energies": {"favours_the_defect": "most", "chemical_potentials_from_elements_at_0_K_eV": {"Ni": -0.57, "Cu": -0.08}, "in_equilibrium_with": ["the phases into which the crystal would decompose, in its place", "solid InP from the Materials Project", "solid CuInS₂ from the Materials Project", "solid InS from the Materials Project", "solid Ni₂P from Alexandria", "solid CuIn₅S₈ from the Materials Project"]}, "unpaired_electrons": {"+1": 2, "0": 1}}, "ground_state": {"method": "r²SCAN", "program": "our DFT code", "energy_above_hull_meV_per_atom": 16, "magnetic_order": "none"}, "notes_on_the_results": {"notes": ["Aligned by the mean electrostatic potential, HSE06's valence-band top lies 0.64 eV below r²SCAN's, and its conduction-band bottom 0.10 eV above r²SCAN's, whose gap is 0.24 eV with the supercell's settings. Unless it is said below, a deep level stays put while those edges move, so its depth changes by that edge's shift.", "At a charge of +1, with two unpaired electrons and 71% of the atoms' spin on one Ni, it has 4 S at 2.29 to 2.32 Å, where Cu had 4 S at 2.33 Å. At a charge of 0, with one unpaired electron and 85% of the atoms' spin on one Ni, it has 4 S at 2.29 Å, where Cu had 4 S at 2.33 Å.", "These energies put the crystal 16 meV per atom above its competing phases of other formulas, which is within the functional's error, so it is taken as level with them, which narrows the chemical potentials' range or fixes them.", "With the Fermi level at the valence-band top, the formation energy is 2.35 eV at a charge of +3. By these runs that charge is never stable, and in a larger cell the defect may not keep it."]}, "run_times": {"this_property": ["Our DFT code, r²SCAN single point (6 atoms, 64 k-points): 7 s on 4 vCPUs (AMD EPYC).", "Our DFT code, HSE06 single point with band energies, 2 runs (6 atoms, 147 k-points): 39 s (bands at 1 k-point) and 53 s (bands at 3 k-points) on 16 vCPUs (AMD EPYC).", "Our DFT code, HSE06 single point (6 atoms, 147 k-points): 48 s on 16 vCPUs (Intel Xeon).", "Our DFT code, r²SCAN single point with band energies (6 atoms, 147 k-points, bands at 4 k-points): 7 s on 4 vCPUs (AMD EPYC).", "Our DFT code, r²SCAN DFPT permittivity and Born charges with their ground state (6 atoms, 64 k-points): 2.6 min on 4 vCPUs (AMD EPYC).", "Our DFT code, r²SCAN DFPT Γ-point phonons with their ground state (6 atoms, 64 k-points): 11 min on 4 vCPUs (AMD EPYC).", "pydefect, finite-size charge corrections, 22 runs: 2 to 3 s each on 4 vCPUs, summing to 50 s.", "Its runs, timed or not, include those on the perfect crystal, and any on an element, but not those behind its hull of competing phases."]}}